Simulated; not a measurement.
{"formula": "ScAsO3", "space_group": "R3m", "property": "electronic permittivity and Born charges", "method": {"name": "HSE06 perturbation theory, with the ions held, on the structure from r²SCAN", "program": "our DFT code", "known_error": "In our tests of HSE06 on 19 crystals without moments, the electronic permittivity was typically 2% from the measured one, and at worst 35% too low."}, "notes": ["The indices and the reflectance, at normal incidence, hold well below the gap and above the vibrations, and the polarisability is by Clausius and Mossotti's relation. A single permittivity is a mean over directions, and the single index and the reflectance follow from the mean electronic permittivity. The principal indices are listed lowest first, and the birefringence is their spread.", "Tensors have x along a and y in the plane of a and b, and a Born tensor is that of the atom at its site's listed position, with a row for each direction of the field.", "The structure's stability wasn't tested in HSE06.", "The remaining notes are on the crystal's structure and ground state.", "The gap in r²SCAN is typically 20 to 30% too narrow, by our tests."], "structure": {"cell": {"a": 5.748, "c": 7.619}, "sites": [["Sc", "3a", 0, 0, 0], ["As", "3a", 0, 0, 0.3626], ["O", "9b", 0.1857, 0.8143, 0.8915]], "relaxed_in": "r²SCAN", "starting_structure": "a calculated one, made by putting other elements into a structure from the Materials Project or the Crystallography Open Database and relaxing it with the learned potential PET-OMat"}, "values": {"electronic_permittivity": 3.52, "refractive_index": 1.88, "principal_refractive_indices": [1.803, 1.911, 1.911], "birefringence": 0.108, "reflectance_below_the_gap": 0.093, "electronic_polarisability_Å3_per_formula_unit": 7.91, "electronic_permittivity_tensor": [[3.65, 0, 0], [0, 3.65, 0], [0, 0, 3.25]], "born_charges_e": [{"site": "Sc", "mean": 3.88, "tensor": [[4.09, 0, 0], [0, 4.09, 0], [0, 0, 3.47]]}, {"site": "As", "mean": 2.56, "tensor": [[2.8, 0, 0], [0, 2.8, 0], [0, 0, 2.07]]}, {"site": "O", "mean": -2.15, "tensor": [[-2.88, 1.01, -0.05], [1.01, -1.72, 0.03], [0.24, -0.14, -1.85]]}]}, "ground_state": {"method": "r²SCAN", "program": "our DFT code", "energy_above_hull_meV_per_atom": 29, "magnetic_order": "none"}, "notes_on_the_results": {"notes": ["The remaining notes are on the crystal's structure and ground state.", "An estimate puts this formula's other structure higher. It rests on a stored DFT result in VASP's r²SCAN, shifted by a fit to the scale of our DFT code's r²SCAN. Only the shift depends on a structure that a learned potential relaxed."]}, "run_times": {"this_property": ["Our DFT code, HSE06 single point (5 atoms, 32 k-points): 5 s on 16 vCPUs (AMD EPYC).", "Our DFT code, HSE06 DFPT permittivity and Born charges with their ground state (5 atoms, 32 k-points, further k-points of its own for the field's response): 16 s on 16 vCPUs (Intel Xeon).", "Together these used 5.6 vCPU-minutes."]}}